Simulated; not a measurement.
{"formula": "Ca3Sc2HfAs6", "space_group": "C2/m", "property": "band gap", "method": {"name": "HSE06, without phonons or spin–orbit coupling", "program": "dft", "known_error": "In our tests HSE06 closed several narrow gaps, of up to 0.3 eV, and an optical one of 0.75 eV. A zero can also be false where the real crystal has a lower symmetry."}, "values": {"band_gap_eV": 0.0}, "structure": {"cell": {"a": 6.888, "b": 11.917, "c": 7.144, "beta": 108.72}, "sites": [["Ca", "2a", 0, 0, 0], ["Ca", "4g", 0, 0.3321, 0], ["Sc", "4h", 0, 0.1665, 0.5], ["Hf", "2d", 0, 0.5, 0.5], ["As", "4i", 0.245, 0, 0.7227], ["As", "8j", 0.2388, 0.3353, 0.7225]], "relaxed_in": "r²SCAN", "starting_structure": "a calculated one from the Alexandria database"}, "ground_state": {"method": "r²SCAN", "program": "dft", "energy_above_hull_meV_per_atom": 64, "band_gap_eV": 0.0, "band_gap_with_spin_orbit_eV": 0.0, "magnetic_order": "none"}, "run_times": {"this_property": ["HSE06 single point with band energies (12 atoms, 63 k-points, bands at 12 k-points): 39 s on 16 vCPUs (AMD EPYC)."]}}